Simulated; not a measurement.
{"formula": "K2ReI6", "space_group": "P2_1/c", "property": "Bader charges", "method": {"name": "r²SCAN+rVV10, with Bader's analysis of the density", "program": "our DFT code", "known_error": "In our tests on over 100 crystals, our DFT code's and VASP's mean charges of an element differed by 0.01 e in the median, and by about 0.3 e at most, in perchlorates, where our DFT code's match a calculation with all the electrons."}, "notes": ["A Bader charge is not an oxidation state: in a salt it's usually smaller, and in an alloy it also counts how the atoms share the space.", "Our own script averages the atoms' charges, and gives any maximum of the density on a bond between two like atoms of a non-metal or metalloid to those atoms.", "The values leave out spin–orbit coupling.", "The remaining notes are on the crystal's structure and ground state.", "Without a U, the gap in r²SCAN+rVV10 of a compound with moments on an open d shell can be several times too narrow.", "With spin–orbit coupling a gap in r²SCAN+rVV10 is usually too narrow, so it needn't be nearer the real one than the gap without.", "The magnetic orders were compared without spin–orbit coupling, which is strong on Re, and can change which is lowest.", "r²SCAN+rVV10 can choose the wrong magnetic order, or give one to a crystal that really has none."], "caution": "The crystal's structure or ground state is in some doubt; see the notes after the results.", "values": {"mean_charges_e": {"K": 0.84, "Re": 1.03, "I": -0.45}, "mean_basin_volumes_Å3": {"K": 22.7, "Re": 17.4, "I": 46.9}}, "structure": {"cell": {"a": 7.733, "b": 7.987, "c": 13.521, "beta": 124.38}, "sites": [["K", "4e", 0.2763, 0.0705, 0.7504], ["Re", "2a", 0, 0, 0], ["I", "4e", 0.1691, 0.5001, 0.7405], ["I", "4e", 0.2215, 0.7146, 0.0296], ["I", "4e", 0.3247, 0.1932, 0.0365]], "relaxed_in": "r²SCAN+rVV10", "starting_structure": "a measured one from the Crystallography Open Database"}, "ground_state": {"method": "r²SCAN+rVV10", "program": "our DFT code", "energy_above_hull_meV_per_atom": 0, "magnetic_order": "antiferromagnetic"}, "notes_on_the_results": {"notes": ["The remaining notes are on the crystal's structure and ground state.", "The crystal's relaxation began in space group Pc with 18 atoms in the primitive cell, and ended within 0.03 Å of the higher symmetry of space group P2_1/c.", "The ground state's band edges weren't searched for again with spin–orbit coupling, so its gap with that may be too wide."]}, "run_times": {"this_property": ["Our DFT code, r²SCAN+rVV10 single point with Bader charges (18 atoms, 60 k-points, spin-polarised): 2.0 min on 16 vCPUs (AMD EPYC)."]}}